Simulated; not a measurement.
{"formula": "Cs2LiCuF6", "space_group": "P-3m1", "property": "magnetic ground state among collinear orders", "method": {"name": "r²SCAN", "program": "dft", "known_error": "On insulators without a U in our tests, it told rightly whether a magnet has a net moment or is an antiferromagnet in 124 of 135, missed measured ordered moments by 0.4 μB on average, and gave an order to 9 of 22 that really have none. Its competing phases and elements may have used any of our builds. Put on one zero, their energies agreed within 0.13 meV per atom in nine of ten, but about one magnetic run in fifty ended in another state."}, "notes": ["The moments are spins alone, and a site's is that within a sphere whose radius is about 0.4 of its atom's shortest bond."], "caution": "Some of these results are doubtful; see the notes after them.", "values": {"magnetic_order": "ferromagnetic", "kind_of_order_is_decided_in_this_method": false, "net_moment_μB_per_formula_unit": 2.0, "magnetisation_T": 0.14, "site_moments_μB": {"Cu": 1.19, "F": 0.13}, "list_of_orders": [{"order": "spins opposed in none of the Cu–Cu pairs at 5.01 Å and 2/3 at 6.21 Å", "energy_meV_per_magnetic_atom": -0.1}, {"order": "parallel spins", "energy_meV_per_magnetic_atom": 0}, {"order": "spins opposed in all of the Cu–Cu pairs at 5.01 Å and 2/3 at 6.21 Å", "energy_meV_per_magnetic_atom": 0.1}, {"order": "spins opposed in all of the Cu–Cu pairs at 5.01 Å and none at 6.21 Å", "energy_meV_per_magnetic_atom": 0.2}]}, "structure": {"cell": {"a": 6.209, "c": 5.007}, "sites": [["Cs", "2d", "1/3", "2/3", 0.2352], ["Li", "1a", 0, 0, 0], ["Cu", "1b", 0, 0, 0.5], ["F", "6i", 0.1393, 0.8607, 0.7321]], "relaxed_in": "r²SCAN", "starting_structure": "a calculated one, made by putting other elements into a structure from the Materials Project or the Crystallography Open Database and relaxing it with the learned potential PET-OMat"}, "ground_state": {"method": "r²SCAN", "program": "dft", "energy_above_hull_meV_per_atom": 0}, "notes_on_the_results": {"notes": ["By their coarse meshes of k-points, the list's energies can be several meV off.", "The lowest orders that were compared lie within 1 meV per magnetic atom of each other, so in this method the crystal would order only below about 10 K, if at all, unless other pairs of spins couple more strongly.", "The magnetic order is undecided, since the lowest states are too close to rank with confidence. One of them has opposed spins and no net moment, and the values are for another.", "No state is clearly lower than this one, of those found from five collinear starts. The list's distances and energies, per Cu, are from rougher runs with fewer k-points, on the structure relaxed from parallel spins. With the full k-points, and relaxed only where that promised a gain, the best other state lies 0.1 meV per Cu lower. That is so slight that parallel spins are shown by convention. The list leaves out the state without moments, which lies at +1215.", "Without a U, the gap in r²SCAN of a compound with moments on an open d shell can be several times too narrow."]}}